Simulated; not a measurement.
{"formula": "Sc2(SeO3)3", "space_group": "P6_3/m", "property": "Seebeck coefficient against doping and temperature", "of": {"carriers": "electrons"}, "method": {"name": "Boltzmann equation at a constant relaxation time, on r²SCAN's bands with spin–orbit coupling", "program": "The DFT code and BoltzTraP2 26.3.1", "known_error": "In our only tests with gaps over 1 eV in r²SCAN, on three oxides and TiCoSb, whose gaps reach 2.2 eV, it fell short of all 14 measured coefficients, typically by a third."}, "notes": ["BoltzTraP2 interpolated the bands from 46 k-points that symmetry leaves distinct, and misses further points near the edges by about 2 meV.", "Each mass is that of one parabolic band with as many electrons and the same conductivity or Seebeck coefficient.", "The values without an axis are for grains of all orientations side by side.", "While one sign of carrier conducts, the coefficient depends on how the relaxation time changes with energy, and not on its length. The second set of values has scattering in proportion to the density of states, which in doped crystals missed measurements by more, nearly always falling short, and sometimes had the wrong sign.", "The highest power factor is sought among the dopings of 10¹⁷ to 10²¹ per cm³ that give the coefficient the carriers' own sign, and leave the Fermi level within 0.5 eV of the gap.", "Doping only moves the Fermi level in the static crystal's bands, which is crude at 10²¹ per cm³. Phonon drag and polarons are left out, and whether the crystal can be so doped or so heated isn't calculated.", "The remaining notes are on the crystal's structure and ground state.", "The gap in r²SCAN is typically 20 to 30% too narrow, by our tests."], "values": {"net_doping_per_cm3": [1e+18, 1e+19, 1e+20, 1e+21], "seebeck_coefficient_microvolt_per_K": {"300 K": [-537, -341, -159, -40], "600 K": [-629, -432, -239, -77], "900 K": [-681, -483, -287, -108]}, "seebeck_coefficient_with_scattering_by_density_of_states_microvolt_per_K": {"300 K": [-480, -284, -110, -3], "600 K": [-568, -370, -179, -21], "900 K": [-619, -421, -226, -47]}, "seebeck_coefficient_by_axis_microvolt_per_K": {"a": {"300 K": [-532, -335, -152, -11], "600 K": [-612, -414, -219, -42], "900 K": [-657, -459, -263, -81]}, "c": {"300 K": [-541, -344, -163, -52], "600 K": [-639, -442, -250, -90], "900 K": [-692, -494, -298, -117]}}, "conductivity_over_relaxation_time_1e18_per_ohm_m_s": {"300 K": [0.022, 0.22, 2.1, 15], "600 K": [0.019, 0.18, 1.8, 13], "900 K": [0.015, 0.15, 1.4, 10]}, "conductivity_over_relaxation_time_by_axis_1e18_per_ohm_m_s": {"a": {"300 K": [0.013, 0.13, 1.2, 6.6], "600 K": [0.01, 0.1, 0.94, 5.3], "900 K": [0.0072, 0.071, 0.68, 4.2]}, "c": {"300 K": [0.04, 0.39, 3.9, 31], "600 K": [0.036, 0.36, 3.5, 28], "900 K": [0.03, 0.3, 2.9, 23]}}, "fermi_level_above_the_conduction_band_bottom_eV": {"300 K": [-0.1, -0.04, 0.04, 0.21], "600 K": [-0.25, -0.13, 0.0, 0.19], "900 K": [-0.44, -0.26, -0.08, 0.15]}, "conductivity_mass_in_electron_masses": {"300 K": [1.3, 1.3, 1.4, 1.9], "600 K": [1.5, 1.5, 1.6, 2.2], "900 K": [1.9, 1.9, 2.0, 2.7]}, "seebeck_mass_in_electron_masses": {"300 K": [1.4, 1.4, 1.4, 1.3], "600 K": [1.4, 1.4, 1.4, 1.3], "900 K": [1.4, 1.4, 1.4, 1.3]}, "highest_power_factor_over_relaxation_time_1e10_W_per_m_K2_s": {"300 K": 5.3, "600 K": 12, "900 K": 16}, "doping_at_that_power_factor_per_cm3": {"300 K": 1e+20, "600 K": 3e+20, "900 K": 4e+20}, "seebeck_coefficient_at_that_power_factor_microvolt_per_K": {"300 K": -138, "600 K": -162, "900 K": -178}, "gap_of_these_bands_eV": 4.48}, "structure": {"cell": {"a": 8.187, "c": 7.671}, "sites": [["Sc", "4f", "1/3", "2/3", 0.0449], ["Se", "6h", 0.3018, 0.0319, 0.25], ["O", "6h", 0.1275, 0.509, 0.25], ["O", "12i", 0.1678, 0.7489, 0.5783]], "relaxed_in": "r²SCAN", "starting_structure": "a measured one from the Crystallography Open Database"}, "ground_state": {"method": "r²SCAN", "program": "dft", "energy_above_hull_meV_per_atom": 0, "magnetic_order": "none"}, "notes_on_the_results": {"notes": ["The bands have a gap of 4.48 eV, against a gap of 4.48 eV without spin–orbit coupling.", "Within 0.3 eV of their bottom, the conduction bands have minima at Γ (one valley)."]}, "run_times": {"this_property": ["r²SCAN+SOC single point with band energies, 2 runs (28 atoms, 3×3×3 k-mesh): 27 s (bands at 15 k-points) and 72 s (bands at 71 k-points) on 16 vCPUs (AMD EPYC).", "BoltzTraP2, band interpolation and Boltzmann transport (28 atoms, 29 bands, 46 irreducible k-points): 5 s on 4 vCPUs (AMD EPYC).", "BoltzTraP2, band interpolation and search for valleys (28 atoms, 29 bands, 46 irreducible k-points): 2 s on 4 vCPUs (AMD EPYC).", "Together these used 27 vCPU-minutes."]}}